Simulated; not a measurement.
{"formula": "CH5B9Br5Cs", "space_group": "P4/nmm", "property": "surface energy and band edges", "of": {"face": "(0 0 1)", "termination": "H, with C at 1.08 Å, 4 H at 1.53 Å, 4 B at 2.00 Å and 4 B at 3.50 Å beneath it as cut"}, "method": {"name": "r²SCAN+rVV10 on a slab, with HSE06 for the band edges that are marked so", "program": "dft", "known_error": "In our tests on ten faces, ionisation energies were on average 0.4 eV off in HSE06 and 0.8 in r²SCAN, and up to 1.1 and 1.7 too low (MgO), and seven faces' affinities 0.3 and 0.4 eV off on average, and up to 0.9 and 1.2; the surface energy is untested."}, "notes": ["Layers, chains or molecules can stay where the learned potential left them, with forces under the limit, so the outer atoms' moves are unsure.", "The cut isn't flat, but goes round some atoms.", "The cut breaks no bond between nearest neighbours.", "The slab is bare and stoichiometric. A learned potential (PET-OMat) chose its cut and starting positions, from which r²SCAN+rVV10 relaxed it, with its middle held. A reconstruction may have been missed.", "The remaining notes are on the crystal's structure and ground state.", "The gap in r²SCAN+rVV10 is typically 20 to 30% too narrow, by our tests."], "structure": {"origin_choice": 2, "cell": {"a": 8.376, "c": 10.393}, "sites": [["Cs", "2a", 0.75, 0.25, 0], ["B", "2c", 0.25, 0.25, 0.1943], ["B", "8i", 0.25, 0.0943, 0.4428], ["B", "8j", 0.1407, 0.1407, 0.2979], ["C", "2c", 0.25, 0.25, 0.5313], ["H", "2c", 0.25, 0.25, 0.6348], ["H", "8i", 0.25, 0.5356, 0.4875], ["Br", "2c", 0.25, 0.25, 0.0078], ["Br", "8j", 0.0134, 0.0134, 0.773]], "relaxed_in": "r²SCAN+rVV10", "starting_structure": "a measured one from the Crystallography Open Database", "slab": {"atoms": 126, "thickness_A": 31.2, "surface_cell": {"a": 8.38, "b": 8.38, "gamma": 90.0}}}, "values": {"surface_energy_J_per_m2": 0.11, "cleavage_energy_meV_per_A2": 13.4, "ionisation_energy_eV": 6.18, "electron_affinity_eV": 2.42, "ionisation_energy_hse06_eV": 6.65, "electron_affinity_hse06_eV": 2.14, "gap_at_face_eV": 3.76, "tensile_surface_stress_averaged_over_directions_N_per_m": 0.0, "outer_atoms_move_out_from_slab_middle_A": {"H": 0.02}}, "ground_state": {"method": "r²SCAN+rVV10", "program": "dft", "energy_above_hull_meV_per_atom": 52, "magnetic_order": "none"}, "notes_on_the_results": {"notes": ["Another cut of this face gives 0.24 J/m²."]}, "run_times": {"this_property": ["The learned potential PET-OMat, first guess at the structure, which DFT may not use (42 atoms): 10 s on 4 vCPUs (AMD EPYC).", "The learned potential PET-OMat, screening and relaxations of candidate slabs, 4 runs: from 3.5 min (at most 128 atoms, 1 face) to 15 min (at most 128 atoms, 10 faces) on 16 vCPUs, summing to 33 min.", "r²SCAN+rVV10 relaxation in a fixed cell, 8 runs (4 k-points, cell with vacuum): from 26 s (84 atoms, 5 steps) to 54 s (126 atoms, 6 steps) on 16 vCPUs (AMD EPYC), summing to 5.3 min.", "r²SCAN+rVV10 single point, 13 runs: from 9 s (42 atoms, 24 k-points) to 39 s (126 atoms, 6 k-points, cell with vacuum) on 16 vCPUs (AMD EPYC), summing to 5.1 min.", "r²SCAN+rVV10 single point (42 atoms, 18 k-points): 19 s on 4 vCPUs (AMD EPYC).", "r²SCAN+rVV10 single point (42 atoms, 3×3×3 k-mesh): 9 s on 16 vCPUs (AMD EPYC).", "r²SCAN+rVV10 single point with band energies, 5 runs: from 7 s (42 atoms, 18 k-points, bands at 1 k-point) to 89 s (126 atoms, 6 k-points, bands at 14 k-points, cell with vacuum) on 16 vCPUs (AMD EPYC), summing to 4.7 min.", "r²SCAN+rVV10 single point with band energies (42 atoms, 8 k-points, bands at 1 k-point): 19 s on 4 vCPUs (AMD EPYC).", "HSE06 single point with band energies (42 atoms, 8 k-points, bands at 1 k-point): 20 s on 16 vCPUs (AMD EPYC).", "HSE06 single point, 4 runs (84 atoms, cell with vacuum): from 54 s (2 k-points) to 87 s (4 k-points) on 16 vCPUs (AMD EPYC), summing to 4.8 min.", "Together these used 14 vCPU-hours.", "These runs were for 4 cuts of its faces together."]}}